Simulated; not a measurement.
{"formula": "Na4Au2BiAs", "space_group": "Amm2", "property": "electric field gradients and quadrupole couplings", "method": {"name": "r²SCAN", "program": "dft", "known_error": "These runs use's own PAW data, which differ from the ground state's."}, "notes": ["Spin–orbit coupling is left out, which can move the gradients at and beside Au and Bi. In our tests it moved some heavy elements' by next to nothing, and Bi's in Bi₂Se₃ by over half.", "The remaining notes are on the crystal's structure and ground state.", "The ground state's two gaps alone don't show whether spin–orbit coupling has inverted the bands.", "Without spin–orbit coupling, the gap in r²SCAN of a compound of Pb, Bi or Po can be far wider than the real one, as it is in PbTe and Bi₂Te₃.", "With spin–orbit coupling a gap in r²SCAN is usually too narrow, unless the bands are inverted, so it needn't be nearer the real one than the gap without."], "structure": {"cell": {"a": 5.787, "b": 9.127, "c": 7.46}, "sites": [["Na", "4d", 0, 0.1744, 0], ["Na", "4e", 0.5, 0.1868, 0.315], ["Au", "4c", 0.2502, 0, 0.688], ["Bi", "2a", 0, 0, 0.3711], ["As", "2b", 0.5, 0, 0.9632]], "relaxed_in": "r²SCAN", "starting_structure": "a calculated one from the Open Quantum Materials Database"}, "values": {"sites": {"Na1": {"Vzz_1e21_V_per_m2": -0.36, "asymmetry": 0.76, "isotope": "23Na", "quadrupole_coupling_size_MHz": 0.904, "highest_NQR_line_MHz": 0.493}, "Na2": {"Vzz_1e21_V_per_m2": -0.67, "asymmetry": 0.29, "isotope": "23Na", "quadrupole_coupling_size_MHz": 1.68, "highest_NQR_line_MHz": 0.851}, "Au": {"Vzz_1e21_V_per_m2": -39.5, "asymmetry": 0.59, "isotope": "197Au", "quadrupole_coupling_size_MHz": 522, "highest_NQR_line_MHz": 276}, "Bi": {"Vzz_1e21_V_per_m2": -32.5, "asymmetry": 0.78, "Vzz_axis": "along b", "isotope": "209Bi", "quadrupole_coupling_size_MHz": 332, "highest_NQR_line_MHz": 52.5}, "As": {"Vzz_1e21_V_per_m2": -10.0, "asymmetry": 0.1, "isotope": "75As", "quadrupole_coupling_size_MHz": 75.5, "highest_NQR_line_MHz": 37.8}}}, "ground_state": {"method": "r²SCAN", "program": "dft", "energy_above_hull_meV_per_atom": 11, "magnetic_order": "none"}, "notes_on_the_results": {"notes": ["The gradients are for atoms at rest. Vzz is the tensor's principal value of largest size. A coupling is the size of eQVzz/h, for the isotope's tabulated quadrupole moment Q (Stone, IAEA, INDC(NDS)-0833, 2021, and for Bi arXiv:2503.19488). A site's number counts its element's sites in the structure's order.", "By Löwdin's projections in the DFT code, Bi's p orbital along the axis of Vzz holds 1.59 electrons, and the two across it 1.38 each on average. These counts move charge from anions to cations, so they compare only between sites with like neighbours, and to about 0.03 electron. In our tests such counts followed large changes of a gradient, but not always those of about 10%.", "The gradient at Au is less sure than the known error says. Those of linear gold(I) were 11 to 38% too small, and those of square-planar gold(III) up to 1.9 mm/s off, most of all where the measured one is near zero."]}, "run_times": {"this_property": ["r²SCAN single point with electric field gradients (8 atoms, 200 k-points): 33 s on 4 vCPUs (Intel Xeon).", "r²SCAN single point (8 atoms, 200 k-points): 33 s on 4 vCPUs (Intel Xeon).", "Together these used 4.4 vCPU-minutes."]}}